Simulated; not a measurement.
{"material": "amorphous Ge₀.₇Si₀.₃O₁.₇₁N₀.₁₉ on 4H-SiC", "family": "amorphous insulators on GaN and silicon carbide", "design": {"channel": "4H-SiC", "host": "Ge", "guest": "Si", "share": 0.3, "nitrogen": 0.1}, "what": "one cell of amorphous Ge₀.₇Si₀.₃O₁.₇₁N₀.₁₉", "formula": "Ge28N8O68Si12", "method": "Quenched from the melt with the learned potential PET-MAD, which also gave the vibrations, and relaxed with its cell in r²SCAN (our DFT code). The gap with vibrations is from one snapshot, so its difference from the gap at rest is noisy. A gap is at Γ. It passes over one filled level for every 20 anions, and up to as many empty ones that are spread over fewer than ten atoms. The optical permittivity is from r²SCAN in VASP.", "check_against_measurements": {"summary": "Barriers for holes were compared with 18 photoemission values from three groups, mostly of simple oxides on GaN. A change of insulator within one group's values was 0.63 eV off, against 1.03 eV for predicting no change, but among the metal oxides alone it was hardly better than predicting no change. Barriers for electrons failed the same check (1.6 eV off, no better than no change), and oxynitrides, the interface's own dipole and the other properties are unchecked.", "properties": {"barrier for holes": {"bar": "missed, with an error in a change of 0.63 eV, where 0.5 was allowed and predicting no change gives 1.03", "least_change_taken_as_resolved": "0.65 eV"}}, "failed": {"barrier for electrons": "an error in a change of 1.63 eV, against a bar of 0.50 and 1.60 for predicting no change"}}, "known_limit": "Against 12 measured cases on GaN and SiC, ten of this method's conduction edges were within about 0.8 eV, as often high as low. MgO's was about 3 eV too low, and that of an oxide of Al and Ti 1.5 eV too high. So a change in the barrier for electrons between insulators was no better than predicting none.", "caveats": ["By our own rule, a cell is partly crystallised if its cations' strongest Bragg peak is over half a perfect crystal's. Glassy ones have 0.15 to 0.4 of it, and some lie between.", "The hybrid's gaps of these glasses can miss those of real films by about 2 eV either way. Silica's is 9.9 eV against a measured 8.9 (Afanas'ev and Stesmans, 2000), and MgO's barriers on GaN are 2.3 eV for holes and 0.1 for electrons, against a measured 1.2 and 2.8 (Supardan and colleagues, 2019)."], "quench_ps": 14.4, "partly_crystallised": false, "density_g_cm3": 3.461, "optical_permittivity_zz": 2.686, "gap_ev": {"r2scan": 3.3, "hse06": 4.321, "dielectric_dependent_pbe0": 6.233, "dielectric_dependent_pbe0_with_vibrations": 6.021}, "cations": {"Ge": {"anions_around": 4.036, "median_bond_angstrom": 1.754}, "Si": {"anions_around": 4.0, "median_bond_angstrom": 1.621}}, "largest_force_left_ev_angstrom": 0.043, "structure_from_learned_potential": {"lattice_angstrom": [[11.99, 0.0, 0.0], [0.0, 11.99, 0.0], [0.0, 0.0, 11.99]], "sites_fractional": [["O", 0.0291, 0.8044, 0.8401], ["Ge", 0.2735, 0.3745, 0.6666], ["N", 0.4499, 0.2211, 0.9748], ["O", 0.8523, 0.0018, 0.531], ["Ge", 0.8881, 0.7766, 0.8334], ["O", 0.6132, 0.1935, 0.2766], ["Si", 0.0819, 0.4632, 0.1597], ["O", 0.6823, 0.0351, 0.6741], ["Ge", 0.7111, 0.737, 0.6237], ["O", 0.1683, 0.2746, 0.6739], ["O", 0.2763, 0.161, 0.868], ["Ge", 0.9436, 0.4114, 0.942], ["O", 0.5864, 0.344, 0.114], ["Si", 0.6729, 0.2667, 0.1825], ["O", 0.0623, 0.5353, 0.2724], ["O", 0.7778, 0.9606, 0.1212], ["Ge", 0.1262, 0.6392, 0.3497], ["Ge", 0.6445, 0.1165, 0.7916], ["N", 0.747, 0.2222, 0.8127], ["Si", 0.4862, 0.9315, 0.2245], ["O", 0.0489, 0.9111, 0.6348], ["O", 0.7616, 0.5944, 0.0677], ["O", 0.2753, 0.2444, 0.1255], ["O", 0.1116, 0.1092, 0.2372], ["O", 0.7545, 0.5998, 0.6102], ["Si", 0.0394, 0.065, 0.3491], ["O", 0.3795, 0.8472, 0.2331], ["O", 0.9484, 0.3163, 0.6164], ["Si", 0.537, 0.1287, 0.3651], ["O", 0.2674, 0.6451, 0.3196], ["O", 0.4545, 0.2131, 0.4292], ["Si", 0.79, 0.6415, 0.1927], ["O", 0.3519, 0.6304, 0.5369], ["O", 0.3407, 0.3799, 0.5397], ["O", 0.4292, 0.6483, 0.8149], ["O", 0.2389, 0.2739, 0.3564], ["O", 0.2086, 0.504, 0.6828], ["Ge", 0.0061, 0.8648, 0.3662], ["Si", 0.5371, 0.9415, 0.962], ["N", 0.2611, 0.0144, 0.0476], ["O", 0.3897, 0.6459, 0.1177], ["Ge", 0.6153, 0.753, 0.358], ["Ge", 0.1258, 0.8484, 0.7406], ["O", 0.2108, 0.4823, 0.128], ["Ge", 0.2879, 0.9383, 0.9165], ["Ge", 0.2906, 0.686, 0.842], ["Si", 0.8055, 0.4325, 0.3413], ["O", 0.5616, 0.8096, 0.9409], ["O", 0.8659, 0.7517, 0.1778], ["O", 0.2449, 0.5758, 0.9258], ["O", 0.3732, 0.3509, 0.7686], ["Ge", 0.6903, 0.3548, 0.8079], ["O", 0.0225, 0.4108, 0.82], ["O", 0.6747, 0.4112, 0.6728], ["Ge", 0.7271, 0.0786, 0.5434], ["Ge", 0.036, 0.2939, 0.7291], ["O", 0.6757, 0.7824, 0.4864], ["O", 0.5757, 0.3873, 0.8923], ["O", 0.0721, 0.7607, 0.2937], ["O", 0.6747, 0.6692, 0.2577], ["Ge", 0.5565, 0.7124, 0.8343], ["Ge", 0.4071, 0.2205, 0.8264], ["O", 0.8411, 0.5451, 0.2738], ["Ge", 0.2223, 0.6233, 0.5999], ["Ge", 0.8874, 0.868, 0.0854], ["N", 0.641, 0.029, 0.9198], ["N", 0.8304, 0.8075, 0.6924], ["O", 0.5938, 0.7651, 0.7041], ["O", 0.5161, 0.9571, 0.0953], ["O", 0.2042, 0.9565, 0.7979], ["O", 0.9213, 0.2785, 0.988], ["O", 0.9389, 0.9825, 0.3022], ["O", 0.4272, 0.9752, 0.8894], ["Ge", 0.3157, 0.5392, 0.0482], ["Ge", 0.9127, 0.2618, 0.4873], ["N", 0.4253, 0.4521, 0.3416], ["O", 0.5917, 0.8763, 0.2888], ["O", 0.0085, 0.1702, 0.4248], ["O", 0.8264, 0.8328, 0.9518], ["O", 0.7557, 0.3505, 0.2474], ["Ge", 0.3132, 0.1587, 0.0142], ["O", 0.7224, 0.453, 0.4475], ["Ge", 0.9125, 0.8839, 0.591], ["Ge", 0.7499, 0.0628, 0.0203], ["O", 0.5542, 0.548, 0.5438], ["Ge", 0.1099, 0.0133, 0.0816], ["N", 0.2157, 0.7271, 0.7131], ["Ge", 0.3689, 0.3291, 0.4033], ["O", 0.0755, 0.1359, 0.0091], ["O", 0.481, 0.6806, 0.3597], ["O", 0.5082, 0.1583, 0.7439], ["O", 0.1086, 0.9656, 0.4119], ["Ge", 0.1764, 0.2456, 0.23], ["O", 0.6147, 0.059, 0.4522], ["O", 0.6525, 0.6098, 0.8722], ["Si", 0.5086, 0.3484, 0.0049], ["O", 0.9964, 0.4896, 0.0544], ["O", 0.877, 0.0655, 0.9469], ["O", 0.7974, 0.4481, 0.9062], ["O", 0.777, 0.2106, 0.5026], ["Si", 0.6766, 0.4966, 0.5678], ["O", 0.0028, 0.175, 0.804], ["O", 0.8732, 0.6348, 0.869], ["Ge", 0.4399, 0.5485, 0.4522], ["O", 0.4151, 0.4415, 0.023], ["O", 0.0668, 0.3326, 0.1933], ["Ge", 0.3759, 0.704, 0.2487], ["O", 0.2848, 0.7945, 0.9398], ["O", 0.9293, 0.7997, 0.4708], ["O", 0.9148, 0.3739, 0.3955], ["Si", 0.7672, 0.5827, 0.9344], ["O", 0.4585, 0.0443, 0.2919], ["O", 0.117, 0.6283, 0.4957], ["Si", 0.9665, 0.1636, 0.9335], ["O", 0.7353, 0.1867, 0.0948], ["N", 0.0341, 0.8925, 0.0889]]}, "structure_after_r2scan": {"lattice_angstrom": [[12.329, -0.089, -0.138], [-0.089, 12.367, 0.072], [-0.138, 0.072, 11.237]], "sites_fractional": [["O", 0.0455, 0.791, 0.8436], ["Ge", 0.245, 0.3513, 0.6446], ["N", 0.4189, 0.2306, 0.9505], ["O", 0.8517, 0.9878, 0.5307], ["Ge", 0.9073, 0.7717, 0.8241], ["O", 0.5989, 0.2123, 0.3201], ["Si", 0.0835, 0.4847, 0.1619], ["O", 0.7229, 0.0534, 0.7082], ["Ge", 0.7404, 0.7193, 0.6251], ["O", 0.1495, 0.2751, 0.7226], ["O", 0.2876, 0.1312, 0.816], ["Ge", 0.9258, 0.4059, 0.9556], ["O", 0.5659, 0.2989, 0.1109], ["Si", 0.6564, 0.2623, 0.2056], ["O", 0.0568, 0.5666, 0.2672], ["O", 0.7684, 0.9441, 0.1322], ["Ge", 0.1363, 0.6605, 0.3452], ["Ge", 0.6464, 0.123, 0.8127], ["N", 0.7216, 0.2342, 0.8718], ["Si", 0.4838, 0.9261, 0.2578], ["O", 0.0631, 0.8951, 0.615], ["O", 0.7659, 0.5962, 0.069], ["O", 0.207, 0.2573, 0.0394], ["O", 0.0994, 0.1365, 0.2059], ["O", 0.7598, 0.5811, 0.6434], ["Si", 0.0415, 0.0898, 0.3375], ["O", 0.3802, 0.8406, 0.2576], ["O", 0.9633, 0.3468, 0.5927], ["Si", 0.5317, 0.1288, 0.4019], ["O", 0.2735, 0.629, 0.3211], ["O", 0.44, 0.1987, 0.4666], ["Si", 0.7895, 0.6515, 0.1956], ["O", 0.3589, 0.6073, 0.554], ["O", 0.2459, 0.3199, 0.4945], ["O", 0.4441, 0.7112, 0.7836], ["O", 0.3011, 0.2471, 0.2754], ["O", 0.1992, 0.4824, 0.6667], ["Ge", 0.0293, 0.8924, 0.3055], ["Si", 0.5369, 0.9384, 0.98], ["N", 0.245, 0.0243, 0.0368], ["O", 0.4013, 0.6423, 0.1218], ["Ge", 0.6171, 0.74, 0.3611], ["Ge", 0.1346, 0.8302, 0.7296], ["O", 0.1944, 0.5208, 0.0987], ["Ge", 0.289, 0.9281, 0.9229], ["Ge", 0.3148, 0.6971, 0.8418], ["Si", 0.7917, 0.4373, 0.3397], ["O", 0.5809, 0.8172, 0.9536], ["O", 0.8754, 0.7507, 0.1762], ["O", 0.3123, 0.5668, 0.9018], ["O", 0.3749, 0.3244, 0.7036], ["Ge", 0.671, 0.3594, 0.836], ["O", 0.9955, 0.4198, 0.8246], ["O", 0.6645, 0.3973, 0.6856], ["Ge", 0.7472, 0.0769, 0.5587], ["Ge", 0.0145, 0.309, 0.7307], ["O", 0.7131, 0.7409, 0.4737], ["O", 0.5513, 0.4024, 0.9033], ["O", 0.1266, 0.7878, 0.2867], ["O", 0.6711, 0.6935, 0.2327], ["Ge", 0.5755, 0.7314, 0.8329], ["Ge", 0.4083, 0.2085, 0.7889], ["O", 0.8241, 0.5574, 0.2902], ["Ge", 0.2256, 0.6087, 0.6021], ["Ge", 0.8815, 0.8717, 0.0866], ["N", 0.6277, 0.0373, 0.9462], ["N", 0.8668, 0.7859, 0.667], ["O", 0.6403, 0.7804, 0.7071], ["O", 0.5165, 0.9448, 0.1215], ["O", 0.2171, 0.933, 0.7874], ["O", 0.9282, 0.2742, 0.0078], ["O", 0.9359, 0.0205, 0.3026], ["O", 0.4263, 0.9607, 0.9029], ["Ge", 0.3265, 0.537, 0.0524], ["Ge", 0.9208, 0.2688, 0.4723], ["N", 0.4339, 0.4283, 0.3723], ["O", 0.5797, 0.8712, 0.3375], ["O", 0.0292, 0.1915, 0.4232], ["O", 0.8474, 0.8457, 0.9361], ["O", 0.7225, 0.3721, 0.2398], ["Ge", 0.288, 0.1602, 0.9715], ["O", 0.7264, 0.4449, 0.4629], ["Ge", 0.9307, 0.8737, 0.5554], ["Ge", 0.7373, 0.0642, 0.0528], ["O", 0.5676, 0.5538, 0.5553], ["Ge", 0.0996, 0.0284, 0.0778], ["N", 0.2214, 0.7127, 0.7145], ["Ge", 0.3627, 0.3074, 0.4063], ["O", 0.0537, 0.1076, 0.9585], ["O", 0.4887, 0.6623, 0.3649], ["O", 0.5223, 0.1496, 0.7321], ["O", 0.1235, 0.9918, 0.3719], ["Ge", 0.1841, 0.26, 0.1914], ["O", 0.6189, 0.066, 0.4879], ["O", 0.6463, 0.6135, 0.8732], ["Si", 0.4842, 0.3403, 0.0094], ["O", 0.98, 0.4875, 0.0669], ["O", 0.8543, 0.0731, 0.9677], ["O", 0.7853, 0.4515, 0.9118], ["O", 0.8007, 0.2016, 0.5076], ["Si", 0.6791, 0.49, 0.5851], ["O", 0.9446, 0.1964, 0.787], ["O", 0.8661, 0.6395, 0.8645], ["Ge", 0.4491, 0.5362, 0.4674], ["O", 0.3993, 0.4204, 0.0702], ["O", 0.0976, 0.3641, 0.219], ["Ge", 0.3784, 0.7004, 0.2586], ["O", 0.2869, 0.7879, 0.9573], ["O", 0.9512, 0.8195, 0.4148], ["O", 0.9002, 0.3676, 0.3639], ["Si", 0.7637, 0.5856, 0.929], ["O", 0.465, 0.04, 0.3199], ["O", 0.1223, 0.6403, 0.4981], ["Si", 0.938, 0.165, 0.9272], ["O", 0.7339, 0.1708, 0.1521], ["N", 0.0219, 0.9127, 0.1289]]}, "run_times": ["r²SCAN and HSE06 on the channel's crystal in our DFT code (8 atoms): 8 s on 16 vCPUs (Intel Xeon).", "melt, quench and vibrations of the glass with PET-MAD, 6 runs (116 atoms): 2,168 to 2,558 s each on 4 vCPUs (AMD EPYC).", "r²SCAN relaxation of the glass in our DFT code, 5 runs (116 atoms): 265 to 1,025 s each on 16 vCPUs (Intel Xeon).", "levels of the glass in our DFT code, once with HSE06 and twice with dielectric-dependent PBE0, 5 runs (116 atoms): 585 to 1,162 s each on 16 vCPUs (Intel Xeon).", "r²SCAN relaxation of the glass in our DFT code, with no result: 344 s on 16 vCPUs (Intel Xeon).", "melt and quench of the insulator on the channel with PET-MAD, 10 runs (287 atoms): 1,074 to 1,807 s each on 16 vCPUs (AMD EPYC, Intel Xeon).", "r²SCAN relaxation of the stack in our DFT code, 10 runs (383 atoms): 237 to 685 s each on 16 vCPUs (Intel Xeon)."]}